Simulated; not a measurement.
{"formula": "LiAuSe", "space_group": "Fddd", "property": "spin–orbit splittings at the band edges", "method": {"name": "r²SCAN with spin–orbit coupling", "program": "dft", "known_error": "In our tests on 11 semiconductors with no atom heavier than tellurium, r²SCAN's split-off energies were typically 5% under the measured ones (in Carrier and Wei, arXiv:cond-mat/0403409), while its gaps are usually too narrow, and its spin splittings have had only one test against measurement (Sakano et al., arXiv:1205.3005)."}, "notes": ["The bands, and so the gap, were made self-consistent with spin–orbit coupling, with no atom moved.", "The crystal has an inversion, which with time reversal keeps every level twofold, so no band's spins are split.", "Coordinates of k are in the reciprocal axes of the conventional cell.", "The remaining notes are on the crystal's structure and ground state.", "The gap in r²SCAN is typically 20 to 30% too narrow, by our tests.", "With spin–orbit coupling a gap in r²SCAN is usually too narrow, so it needn't be nearer the real one than the gap without."], "values": {"r²SCAN_gap_without_the_coupling_eV": 1.89, "r²SCAN_gap_with_the_coupling_eV": 1.77, "valence_top_at": "near k = (0.98, 0, 0)", "conduction_bottom_at": "Γ", "valence_spin_splitting_meV": 0, "valence_spin_splitting_coefficient_α_eV_Å": 0, "conduction_spin_splitting_meV": 0, "conduction_spin_splitting_coefficient_α_eV_Å": 0}, "structure": {"origin_choice": 2, "cell": {"a": 9.355, "b": 9.471, "c": 11.672}, "sites": [["Li", "16g", 0.125, 0.125, 0.4684], ["Au", "16c", 0, 0, 0], ["Se", "16e", 0.4152, 0.125, 0.125]], "relaxed_in": "r²SCAN", "starting_structure": "a calculated one, made by putting other elements into a structure from the Materials Project or the Crystallography Open Database and relaxing it with the learned potential PET-OMat"}, "ground_state": {"method": "r²SCAN", "program": "dft", "energy_above_hull_meV_per_atom": 14, "magnetic_order": "none"}, "notes_on_the_results": {"notes": ["Without the coupling, neither edge is a threefold level that lies clear of the other bands, so no split-off energy is given."]}, "run_times": {"this_property": ["r²SCAN+SOC single point with band energies (12 atoms, 32 k-points, with a search for the band edges over many further k-points): 14 s on 16 vCPUs (Intel Xeon)."]}}